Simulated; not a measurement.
{"material": "amorphous Si₅₇Al₁₈B₁₈P₇ oxide", "family": "silicate glasses and oxynitrides", "design": {"base": "Si", "second": "Al", "second_percent": 18, "third": "B", "third_percent": 18, "fourth": "P", "fourth_percent": 7, "nitrogen": 0}, "nominal_atomic_percent": {"Al": 6.3, "B": 6.3, "O": 64.97, "P": 2.45, "Si": 19.96}, "method": "One cell of this glass, which learned potentials quenched from the melt and DFT then relaxed. One cell's values scatter about the glass's. Springs kept the hot anions from pairing. So fast a quench leaves more disorder than a real glass has, and the composition may really crystallise or unmix. VASP then calculated the cells in r²SCAN+rVV10 at one k-point, without spin. A cell counts as relaxed if no force is over 0.15 eV/Å. A learned potential proposes how the ions follow a strain or a field, and directions in which it slides are pinned. That can leave one cell's modulus a fifth too high. The moduli are Voigt's averages, an upper bound. Neighbours are counted within 1.32 times the cation's usual distance to its three nearest anions, and their means are over the cations. The mean bond length averages each kind of bond's median. The formation energy is from the elements' crystals and molecules, whose runs had their own cutoff and k-meshes, with no correction. The electrons' responses are plain r²SCAN's. The spectrum is of independent electrons on a finer mesh, with the empty bands raised by HSE06's shift. Tauc's line is fitted where α is 30,000 to 200,000 per cm, and no gap is given where it ends well below the cells' lowest transitions. The index is at 633 nm, from ε∞ in a finite field, with that spectrum's dispersion.", "check_against_measurements": {"summary": "Against measurements on dense films and bulk glasses of oxides and oxynitrides, this method's mean error, and its root-mean-square error in a change, were: density 1% low and 5% (45 cases); Young's modulus 18% low and 21% (29 cases); index 1% high and 3% (34 cases); dielectric constant κ 3% low and 37% (76 cases); Tauc gap 13% low and 23% (31 cases, and 1 with no value). Over amorphous materials of all sorts, they were 1% high and 2% for 50 bond lengths, and 1% high and 13% for 53 coordination numbers. No formation energy or thermal conductivity was compared.", "properties": {"density": {"bar": "met", "least_change_taken_as_resolved": "12%"}, "Young's modulus": {"bar": "missed, with an error in a change of 21% (23% among films), against a bar of 11% and 64% for predicting no change", "least_change_taken_as_resolved": "26%"}, "refractive index": {"bar": "missed, with an error in a change of 4.1% among films, against a bar of 3.5% and 19% for predicting no change", "least_change_taken_as_resolved": "7%"}, "dielectric constant κ": {"bar": "missed, with an error in a change of 37% (45% among films), against a bar of 15% and 90% for predicting no change", "least_change_taken_as_resolved": "57%"}, "Tauc gap": {"bar": "missed, with an error in a change of 23%, against a bar of 9% and 39% for predicting no change", "least_change_taken_as_resolved": "26%"}, "mean bond length": {"bar": "missed, with an error in a change of 2.7% among films, against a bar of 2% and 22% for predicting no change", "least_change_taken_as_resolved": "4%"}, "mean coordination number": {"bar": "missed, with an error in a change of 13% (15% among films), against a bar of 10% and 69% for predicting no change", "least_change_taken_as_resolved": "17%"}}}, "atoms_in_the_cell": {"Al": 6, "B": 6, "O": 63, "P": 2, "Si": 20}, "density_g_per_cm3": 2.221, "youngs_modulus_gpa": 61.003, "mean_coordination": 3.824, "mean_bond_length_angstrom": 1.6, "formation_energy_ev_per_atom": -2.889, "static_dielectric_constant": 4.036, "refractive_index": 1.477, "tauc_gap_ev": 7.483, "bulk_modulus_gpa": 40.801, "shear_modulus_gpa": 24.385, "electronic_dielectric_constant": 2.158, "hse06_gap_between_levels_at_gamma_ev": 6.124, "failures": [], "structure_from_the_learned_potential": {"cubic_cell_side_angstrom": 11.157, "positions_angstrom": {"Al": [[2.789, 10.614, 3.538], [9.293, 10.65, 6.496], [5.41, 7.173, 6.06], [6.187, 2.276, 5.86], [2.405, 5.102, 4.798], [9.784, 8.568, 4.242]], "B": [[0.637, 0.97, 9.919], [6.596, 9.346, 6.621], [11.055, 5.781, 10.313], [4.099, 0.521, 6.003], [3.023, 6.115, 7.13], [10.195, 5.37, 8.021]], "O": [[9.553, 0.623, 5.169], [5.935, 8.805, 7.7], [6.814, 9.41, 10.142], [3.698, 1.411, 0.106], [10.429, 9.367, 5.854], [9.923, 9.851, 3.092], [5.859, 2.554, 10.097], [4.356, 8.802, 0.622], [9.065, 1.082, 2.23], [10.411, 3.399, 1.672], [0.966, 0.17, 6.259], [5.17, 6.415, 4.518], [5.862, 4.967, 2.575], [7.953, 2.355, 5.856], [1.018, 4.117, 5.04], [9.625, 0.241, 7.962], [5.986, 8.85, 5.405], [5.937, 2.944, 4.249], [1.285, 5.294, 1.73], [7.041, 4.692, 9.055], [5.458, 2.566, 1.613], [10.612, 1.661, 9.843], [2.256, 6.822, 4.522], [6.503, 6.168, 6.871], [8.215, 2.407, 8.8], [5.165, 7.368, 9.77], [10.331, 2.673, 6.378], [0.247, 6.865, 11.09], [5.941, 2.967, 7.438], [1.668, 8.96, 7.033], [3.051, 8.73, 9.338], [6.077, 0.348, 0.367], [1.621, 2.587, 7.128], [1.144, 0.618, 11.131], [3.754, 9.265, 3.145], [3.426, 0.644, 7.229], [8.11, 10.022, 1.19], [3.825, 7.362, 6.939], [7.437, 10.508, 3.639], [7.733, 9.972, 6.592], [0.12, 4.742, 7.496], [3.596, 4.702, 3.553], [7.671, 7.224, 8.924], [8.16, 8.042, 4.36], [2.355, 0.495, 2.266], [1.768, 2.848, 1.1], [2.822, 6.796, 11.137], [5.426, 0.72, 5.933], [2.116, 6.515, 8.09], [1.57, 7.869, 2.095], [0.237, 4.497, 10.679], [6.138, 8.446, 2.683], [8.41, 0.33, 10.278], [1.458, 9.402, 4.363], [7.832, 3.387, 2.307], [3.342, 0.207, 4.934], [9.676, 2.854, 4.057], [4.234, 6.775, 2.259], [1.356, 0.586, 8.824], [10.949, 7.361, 4.0], [10.324, 6.031, 9.209], [3.198, 5.061, 6.393], [8.992, 5.444, 7.384]], "P": [[9.336, 2.114, 5.361], [4.708, 5.696, 3.268]], "Si": [[9.2, 1.185, 9.175], [0.628, 3.961, 1.022], [2.619, 8.075, 7.948], [6.44, 8.21, 9.182], [1.504, 6.715, 0.955], [6.724, 3.108, 8.818], [2.277, 1.31, 0.9], [6.269, 3.355, 2.756], [8.688, 10.693, 2.547], [0.875, 9.781, 5.89], [0.539, 3.581, 6.463], [5.277, 1.752, 0.22], [7.342, 10.619, 11.068], [1.293, 7.772, 3.701], [1.866, 1.015, 7.368], [3.839, 7.902, 10.54], [4.611, 8.393, 2.171], [9.246, 2.659, 2.484], [7.545, 5.843, 8.042], [6.945, 8.995, 3.964]]}}, "structure_relaxed_by_dft": {"cubic_cell_side_angstrom": 11.159, "positions_angstrom": {"Al": [[2.793, 10.61, 3.544], [9.299, 10.656, 6.489], [5.405, 7.19, 6.053], [6.206, 2.267, 5.868], [2.404, 5.106, 4.794], [9.792, 8.566, 4.247]], "B": [[0.628, 0.968, 9.919], [6.602, 9.359, 6.622], [11.057, 5.775, 10.317], [4.114, 0.517, 6.007], [3.02, 6.111, 7.142], [10.186, 5.36, 8.018]], "O": [[9.56, 0.624, 5.157], [5.936, 8.826, 7.705], [6.802, 9.409, 10.152], [3.695, 1.391, 0.109], [10.43, 9.373, 5.849], [9.93, 9.847, 3.096], [5.841, 2.562, 10.107], [4.355, 8.802, 0.629], [9.076, 1.08, 2.231], [10.422, 3.398, 1.684], [0.973, 0.172, 6.251], [5.173, 6.42, 4.519], [5.872, 4.964, 2.598], [7.964, 2.335, 5.885], [1.021, 4.114, 5.021], [9.615, 0.283, 7.938], [5.985, 8.86, 5.402], [5.962, 2.925, 4.252], [1.294, 5.294, 1.735], [7.009, 4.705, 9.06], [5.441, 2.568, 1.618], [10.603, 1.662, 9.853], [2.271, 6.826, 4.515], [6.495, 6.184, 6.869], [8.202, 2.427, 8.826], [5.161, 7.368, 9.763], [10.342, 2.667, 6.365], [0.254, 6.864, 11.088], [5.936, 2.963, 7.44], [1.667, 8.958, 7.027], [3.054, 8.742, 9.34], [6.091, 0.357, 0.374], [1.629, 2.593, 7.115], [1.142, 0.615, 11.13], [3.746, 9.25, 3.159], [3.425, 0.636, 7.229], [8.115, 10.023, 1.19], [3.828, 7.372, 6.938], [7.441, 10.518, 3.64], [7.746, 9.97, 6.584], [0.114, 4.755, 7.467], [3.605, 4.703, 3.565], [7.672, 7.23, 8.918], [8.165, 8.051, 4.363], [2.344, 0.485, 2.273], [1.775, 2.841, 1.1], [2.825, 6.798, 11.138], [5.449, 0.703, 5.954], [2.121, 6.524, 8.107], [1.57, 7.874, 2.092], [0.244, 4.491, 10.688], [6.14, 8.452, 2.686], [8.409, 0.312, 10.257], [1.466, 9.405, 4.363], [7.827, 3.372, 2.281], [3.367, 0.215, 4.925], [9.64, 2.862, 4.063], [4.245, 6.766, 2.26], [1.34, 0.594, 8.816], [10.96, 7.362, 4.006], [10.318, 6.01, 9.211], [3.182, 5.065, 6.394], [8.972, 5.421, 7.39]], "P": [[9.337, 2.11, 5.365], [4.714, 5.696, 3.277]], "Si": [[9.192, 1.199, 9.174], [0.638, 3.957, 1.027], [2.627, 8.085, 7.945], [6.437, 8.215, 9.18], [1.507, 6.715, 0.954], [6.707, 3.116, 8.829], [2.274, 1.298, 0.905], [6.271, 3.348, 2.755], [8.697, 10.693, 2.546], [0.875, 9.784, 5.886], [0.543, 3.586, 6.449], [5.27, 1.748, 0.226], [7.345, 10.618, 11.069], [1.302, 7.777, 3.699], [1.864, 1.021, 7.366], [3.84, 7.907, 10.542], [4.611, 8.39, 2.177], [9.247, 2.661, 2.482], [7.53, 5.845, 8.041], [6.947, 9.001, 3.967]]}}, "run_times": ["melt and quench on the learned potential PET-MAD-S 1.6 (with VASP's single points, to correct its pressure), 6 runs (97 to 103 atoms): 5,346 to 6,908 s each on 4 vCPUs (AMD EPYC).", "r²SCAN+rVV10 relaxation in VASP, 6 runs (97 to 103 atoms): 314 to 917 s each on 16 vCPUs (AMD EPYC).", "r²SCAN response to a field in VASP, 4 runs (97 to 103 atoms): 1,144 to 1,418 s each on 16 vCPUs (AMD EPYC).", "r²SCAN response to a field in VASP (again, by damped steps, as the Born charges had missed their sum rule), 4 runs (97 to 103 atoms): 1,527 to 3,704 s each on 16 vCPUs (AMD EPYC).", "r²SCAN+rVV10 force constants in VASP, 4 runs (97 to 103 atoms): 449 to 873 s each on 16 vCPUs (AMD EPYC).", "r²SCAN+rVV10 elastic constants in VASP, 6 runs (97 to 103 atoms): 696 to 1,535 s each on 16 vCPUs (AMD EPYC, Intel Xeon).", "HSE06 levels in VASP, 4 runs (97 to 103 atoms): 148 to 195 s each on 16 vCPUs (AMD EPYC, Intel Xeon).", "r²SCAN optical spectrum in VASP, 4 runs (97 to 103 atoms): 435 to 654 s each on 16 vCPUs (AMD EPYC, Intel Xeon)."]}